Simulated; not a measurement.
{"formula": "Sc3ZrBi4", "space_group": "Cmmm", "property": "electric field gradients and quadrupole couplings", "method": {"name": "r²SCAN+rVV10", "program": "dft", "known_error": "In our tests on 74 crystals, 83 quadrupole couplings of various elements lay typically 10% from the measured ones, and within 25% four times in five, though small ones can be far off."}, "notes": ["Spin–orbit coupling is left out, which can move the gradients at and beside Bi. In our tests it moved some heavy elements' by next to nothing, and Bi's in Bi₂Se₃ by over half."], "caution": "Some of these results are doubtful; see the notes after them.", "values": {"sites": null}, "structure": {"cell": {"a": 8.462, "b": 11.949, "c": 4.212}, "sites": [["Sc", "2a", 0, 0, 0], ["Sc", "4f", 0.25, 0.25, 0.5], ["Zr", "2b", 0.5, 0, 0], ["Bi", "4h", 0.2485, 0, 0.5], ["Bi", "4i", 0, 0.2493, 0]], "relaxed_in": "r²SCAN+rVV10", "starting_structure": "a calculated one from the Alexandria database"}, "ground_state": {"method": "r²SCAN+rVV10", "program": "dft", "energy_above_hull_meV_per_atom": 43, "magnetic_order": "none"}, "notes_on_the_results": {"notes": ["The gradients are for atoms at rest. Vzz is the tensor's principal value of largest size, in 10²¹ V/m², and η its asymmetry. C_Q is the size of eQVzz/h, for ²⁰⁹Bi, which has spin 9/2 and Q = −422 mb (arXiv:2503.19488). A site's number counts its element's sites in the structure's order. None is given as a value, since a gradient at Bi didn't settle.", "The gradient at Bi1 didn't settle, since its Vzz of about +0.47 changes by 0.25 on a coarser mesh of k-points.", "The gradient at Bi2 didn't settle, since its Vzz of about +0.46 changes by 0.17 on a coarser mesh of k-points.", "Vzz at other sites: Sc1 +0.29, Sc2 +0.36, Zr +0.77.", "At another element's site that isn't called unsure, a coarser mesh of k-points may change the gradient by up to a quarter, or by 0.04 × 10²¹ V/m² where it is small."]}, "run_times": {"this_property": ["r²SCAN+rVV10 single point with electric field gradients, 2 runs (8 atoms, 800 eV cutoff): 37 s (936 k-points) and 56 s (1,920 k-points) on 16 vCPUs (AMD EPYC)."]}}